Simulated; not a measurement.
{"what": "The passage of one Ni atom through monolayer h-BN with no defect.", "series": ["Metals through monolayer h-BN with no defect (the metal changes)", "Ni through monolayer h-BN with no defect, under biaxial tension (the strain changes)", "Ni through openings in monolayer h-BN (the opening changes)", "Ni through sheets with no defect (the sheet changes)"], "method": "Plane-wave PAW DFT in our DFT code, with a smooth cutoff about 510 eV, Gaussian smearing of 0.01 eV, a dipole correction and a search for lower electronic states at each minimum and top. Structures, and every value that names no other method, are from r²SCAN+rVV10 on Γ alone, at its own lattice constant. The values of HSE06+rVV10, rev-vdW-DF2, RPBE are single points at those structures, and not their own minima or saddles. HSE06's rVV10 has our DFT code's own fitted damping. RPBE has no dispersion. The periodic cell is neutral, with one guest, and the sheet free-standing, with no substrate, metal film or field. Energies are static, with no zero-point or thermal terms, and with collinear spin and no spin–orbit coupling.", "search": "The learned potential PET-MAD-S 1.6 proposed the structures: it dropped the atom on up to ten spots of each face (or of one, where they're alike) and put it at 16 random places in the sheet, all within 2.3 Å of the cell's middle, and relaxed 6 ways through, of which 1 had its minima relaxed in DFT. The minima and tops given here were then relaxed in r²SCAN+rVV10, with every atom free and the cell fixed, the tops by a climbing elastic band. The atom was also dropped on any of the usual sites that those lacked in r²SCAN+rVV10 itself. The path is the lowest over all those hops, which may be joined through copies by symmetry. Hops that looked far lower than the highest weren't climbed. No path was tried on which the atom stays behind in place of one of the sheet's, so a lower route may exist.", "lab_check": "The barriers are unchecked, as we found no measured one for a metal's passage through a known opening. Against related measurements, mostly on supported sheets or bulk crystals, r²SCAN+rVV10 missed two of our marks. Taking a top under the free atom's energy plus 0.3 eV as passable, it gave 4 of 5 reported outcomes (3 of them inferred with DFT's help), but not the only one that was blocked, Au at bilayer silica. For K on graphene it gave a binding 46% (0.46 eV) stronger, and a height just over 7% lower, than those on graphite, against marks of 25% and 7%. It met our marks on 6 bond lengths in graphene's holes (1.2% off on average; 4 are EXAFS fits of N-doped carbon powders) and on adatoms' sites and magnetism (5 of 6 right, but not Co's site).", "known_errors": "The search can miss a lower path or minimum. A second one, with other random starts and twice the effort, moved 5 of 58 random cases' barriers by over 0.1 eV: one down by 0.4 eV (53%), and four up by 8 to 14%. Another learned potential led DFT to a barrier over 0.1 eV lower in 2 of 27 (by 4 to 5%), and to such a deeper minimum in 1 of 28 (by 7% of its binding). Cells about twice as large moved 10 barriers by 0.05 eV on average (1.5% of their mean, but 45% of the smallest), and their binding energies by up to 7%, though the cases that depend most on the k-mesh weren't among them. In 4 cases VASP, on the same structures, differed by up to 0.02 eV in the barrier (at most 8%) and up to 0.13 eV in the binding energy (29% of that one).", "definitions": "A minimum counts if the guest has pulled none of the sheet's atoms from its place, or else only where no other was found. A landing is the lowest such one that an atom dropped from that side relaxed into, which can lie within the sheet, or at which the proposed paths stopped at over 0.5 Å from the middle on that side, if the way from there has the same top. A barrier is the path's top over that landing, so it leaves out the energy to get away again afterwards. The binding energy is the free atom's and the empty sheet's, less that of the deepest minimum that counts, which needn't lie on the path. A height is over the sheet's middle plane, as that lies about the atom. The solid metal is fcc Ni.", "empty_sheet": {"cell": "B36N36", "unstrained_lattice_constant_A": 2.499, "faces_are_alike": true, "widest_straight_channel_radius_to_the_nuclei_A": 1.44, "buckling_A": 0.01, "cell_moment_muB": {"r²SCAN+rVV10": 0.0, "HSE06+rVV10": 0.0, "rev-vdW-DF2": 0.0, "RPBE": 0.0}, "highest_filled_and_lowest_empty_level_from_the_upper_vacuum_eV": {"r²SCAN+rVV10": [-6.04, -0.84], "HSE06+rVV10": [-6.58, -1.03]}}, "free_atom_moment_muB": {"r²SCAN+rVV10": 2.0, "HSE06+rVV10": 2.0, "rev-vdW-DF2": 2.0, "RPBE": 2.0}, "energies": {"barrier_from_above_eV": {"r²SCAN+rVV10": 5.18, "HSE06+rVV10": 5.88, "rev-vdW-DF2": 5.16, "RPBE": 4.95}, "binding_energy_eV": {"r²SCAN+rVV10": 0.66, "HSE06+rVV10": 0.23, "rev-vdW-DF2": 1.11, "RPBE": 0.43}, "top_over_the_free_atom_eV": {"r²SCAN+rVV10": 4.52, "HSE06+rVV10": 5.65, "rev-vdW-DF2": 4.05, "RPBE": 4.52}, "deepest_minimum_over_the_solid_metal_eV": {"r²SCAN+rVV10": 4.19}, "top_over_the_solid_metal_eV": {"r²SCAN+rVV10": 9.37}}, "agreement": {"barrier_from_above": "The 4 functionals span 0.93 eV (18% of r²SCAN+rVV10's value), and agree on the sign.", "binding_energy": "The 4 functionals span 0.88 eV (133% of r²SCAN+rVV10's value), and agree on the sign.", "top_over_the_free_atom": "The 4 functionals span 1.60 eV (35% of r²SCAN+rVV10's value), and agree on the sign."}, "rates": {"about": "log₁₀ of the passages a second of an atom at the upper landing, by Arrhenius's law with an assumed, and not calculated, attempt frequency of 10¹³ per second. It leaves out getting away on the far side, and the atom's leaving by easier ways.", "at_100_C": {"r²SCAN+rVV10": -57.0, "HSE06+rVV10": -66.4, "rev-vdW-DF2": -56.7, "RPBE": -53.9, "spread_in_decades": 12.6}, "at_400_C": {"r²SCAN+rVV10": -25.8, "HSE06+rVV10": -31.0, "rev-vdW-DF2": -25.6, "RPBE": -24.1, "spread_in_decades": 7.0}}, "landing_from_above": {"height_A": 1.8, "nearest_neighbours_A": {"N": [1.84], "B": [2.28]}, "guest_hirshfeld_moment_muB": 0.01, "guest_bader_charge_e": 0.16, "largest_move_of_a_sheet_atom_A": 0.12, "cell_moment_muB": {"r²SCAN+rVV10": 0.0, "HSE06+rVV10": 0.0, "rev-vdW-DF2": 0.0, "RPBE": 0.0}, "highest_filled_and_lowest_empty_level_from_the_upper_vacuum_eV": {"r²SCAN+rVV10": [-3.99, -2.57], "HSE06+rVV10": [-4.41, -2.23]}}, "top_of_the_path": {"height_A": 0.1, "nearest_neighbours_A": {"N": [1.8, 1.93], "B": [1.81, 1.84, 2.21]}, "guest_hirshfeld_moment_muB": 0.0, "guest_bader_charge_e": 0.18, "sheet_bonds_opened": ["B–N from 1.44 to 3.05 Å", "B–N from 1.44 to 2.59 Å"], "largest_move_of_a_sheet_atom_A": 1.6, "cell_moment_muB": {"r²SCAN+rVV10": 0.0, "HSE06+rVV10": 0.0, "rev-vdW-DF2": 0.0, "RPBE": 0.0}, "highest_filled_and_lowest_empty_level_from_the_upper_vacuum_eV": {"r²SCAN+rVV10": [-4.79, -2.9], "HSE06+rVV10": [-5.88, -2.52]}, "energy_of_bending_the_sheet_alone_eV": 9.74}, "path": {"about": "From above to below, in r²SCAN+rVV10. Energies count from the landing from above, and the images' include the smearing's entropy.", "steps": [{"minimum_eV": 0.0, "height_A": 1.8, "nearest_neighbours_A": {"N": [1.84], "B": [2.28]}}, {"hop": "climbed", "top_eV": 5.18, "images_height_A": [1.8, 1.69, 1.0, 0.1, -0.91, -1.62, -1.82, -1.63, -1.8], "images_eV": [0.0, 0.48, 4.84, 5.18, 4.63, 0.78, 0.13, 0.41, 0.0], "images_cell_moment_muB": [0, 0, 0, 0, 0, 0, 0, 0, 0], "its_dips_relaxed": [{"minimum_eV": 0.0, "height_A": -1.82, "nearest_neighbours_A": {"N": [1.86]}}]}, {"minimum_eV": 0.0, "height_A": -1.8, "nearest_neighbours_A": {"N": [1.84], "B": [2.28]}}]}, "structures": {"about": "Cartesian positions in Å, from r²SCAN+rVV10, of the guest and of 24 of the sheet's atoms about its way.", "cell": [[14.996, 0.0, 0.0], [-7.498, 12.987, 0.0], [0.0, 0.0, 14.0]], "empty": ["B 0.00 1.44 0.00", "N 1.25 0.72 0.00", "B -1.25 3.61 0.00", "N 0.00 2.89 0.00", "N -1.25 5.05 0.00", "B 1.25 -0.72 0.00", "N 2.50 -1.44 0.00", "B 2.50 1.44 0.00", "N 3.75 0.72 0.00", "B 1.25 3.61 0.00", "N 2.50 2.89 0.00", "N 1.25 5.05 0.00", "B 3.75 -0.72 0.00", "N -3.75 0.72 0.00", "B -2.50 -2.89 0.00", "B -3.75 -0.72 0.00", "N -2.50 -1.44 0.00", "B -2.50 1.44 0.00", "N -1.25 0.72 0.00", "B -3.75 3.61 -0.01", "N -2.50 2.89 0.00", "B 0.00 -2.89 0.00", "B -1.25 -0.72 0.00", "N 0.00 -1.44 0.00"], "landing_from_above": ["Ni -1.24 0.72 1.86", "B 0.02 1.45 0.11", "N 1.26 0.72 0.04", "B -1.25 3.61 0.03", "N 0.00 2.90 0.04", "N -1.25 5.06 -0.01", "B 1.26 -0.72 0.02", "N 2.50 -1.45 -0.01", "B 2.51 1.44 0.01", "N 3.75 0.72 -0.02", "B 1.25 3.61 0.01", "N 2.50 2.89 0.01", "N 1.25 5.05 -0.01", "B 3.75 -0.72 -0.02", "N -3.76 0.72 0.05", "B -2.50 -2.89 0.02", "B -3.75 -0.72 0.03", "N -2.51 -1.45 0.05", "B -2.52 1.45 0.12", "N -1.25 0.72 0.02", "B -3.75 3.61 0.02", "N -2.50 2.90 0.05", "B 0.00 -2.89 0.02", "B -1.25 -0.74 0.12", "N 0.01 -1.45 0.05"], "top_of_the_path": ["Ni -0.85 1.70 -0.15", "B 0.13 0.88 -1.43", "N 1.45 0.59 -1.10", "B -1.23 3.70 0.71", "N 0.01 3.00 0.76", "N -1.27 5.13 0.58", "B 1.34 -0.84 -0.71", "N 2.54 -1.49 -0.32", "B 2.51 1.44 -0.49", "N 3.75 0.72 -0.28", "B 1.21 3.60 0.29", "N 2.42 2.85 -0.14", "N 1.24 5.07 0.27", "B 3.77 -0.73 -0.23", "N -3.76 0.76 0.04", "B -2.49 -2.87 -0.25", "B -3.71 -0.69 -0.19", "N -2.48 -1.43 -0.43", "B -2.65 1.60 0.20", "N -1.14 0.44 -1.57", "B -3.80 3.66 0.54", "N -2.55 2.95 0.68", "B 0.02 -2.92 -0.31", "B -1.22 -0.82 -0.87", "N 0.05 -1.52 -0.66"]}, "run_times": ["relaxation with r²SCAN+rVV10 in our DFT code (2 atoms): 4 s on 8 vCPUs (AMD EPYC).", "starting structures, relaxed by the learned potential PET-MAD-S 1.6 (72 atoms): 69 s on 4 vCPUs (AMD EPYC).", "r²SCAN+rVV10 relaxations in our DFT code, with searches for lower electronic states, 10 runs (72 to 73 atoms): 25 to 398 s each on 16 vCPUs (AMD EPYC).", "a search for resting places and paths, by the learned potential PET-MAD-S 1.6 (73 atoms): 719 s on 8 vCPUs (Intel Xeon).", "r²SCAN+rVV10 climbing elastic band in our DFT code, with a search for lower electronic states at its top (73 atoms): 301 s on 16 vCPUs (AMD EPYC).", "single points in our DFT code, with searches for lower electronic states, by r²SCAN+rVV10, rev-vdW-DF2, RPBE, 4 runs (1 to 73 atoms): 69 to 134 s each on 16 vCPUs (AMD EPYC).", "HSE06+rVV10 single point in our DFT code, started from r²SCAN+rVV10's, with searches for lower electronic states, 4 runs (1 to 73 atoms): 20 to 33 s each on one H200.", "single points in our DFT code, with searches for lower electronic states, by r²SCAN+rVV10 (72 atoms): 18 s on 16 vCPUs (AMD EPYC).", "r²SCAN+rVV10 relaxation of the solid metal in our DFT code (1 atoms): 9 s on 8 vCPUs (AMD EPYC)."]}